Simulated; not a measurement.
{"film": "amorphous In–Ga–Zn oxide (In:Ga:Zn = 2:1:3)", "defect": "an oxygen vacancy", "method": "Plane-wave PAW DFT in VASP 6.6.1, with the potentials In_d, Ga_d_GW, Zn, O and H, at 450 eV, in a periodic amorphous cell of about 72 metal atoms, made self-consistent at the one k-point (¼, ¼, ¼). Each run begins with a rough one in PBEsol, which in a charged cell gives a BRMIX warning, as it starts from neutral atoms. Every run is a single point at a structure that r²SCAN relaxed in our DFT code, in a cell that a learned potential had quenched. A defect's structure is a minimum from a search about one site. It needn't be the lowest there, nor its charge the stable one. The cell has one defect for about 100 O, and a uniform background cancels any charge. Its O are matched to the perfect film's by the least movement, which also names any vacant site, and a distance from the defect is from the nearest of that site and its H. r²SCAN and LAK are meta-GGAs, and HSE06 is a screened hybrid. A quadrupole coupling, as NMR sees it, is C_Q = eQV_zz/h, where V_zz is the largest principal value in size of the electric field gradient at the nucleus, with the atoms at rest and no spin. η is that tensor's asymmetry, from 0 to 1, and near 1 the sign of C_Q means little. Q is 2.85783 for ²H, −25.58 for ¹⁷O, 772 for ¹¹⁵In, 107 for ⁷¹Ga and 122 for ⁶⁷Zn, in mb (Pyykkö, Mol. Phys. 116, 1328, 2018), the last good to 8%. The cores are frozen, so their polarisation is left out. The atoms described are any H, any hydroxyl's O, the nearest metal to any H on metal and, where electrons are trapped, the nearby metal or pair of metals whose spheres gain most s electrons in r²SCAN. Beside an H, those must also match the metals that hold the electrons in our DFT code. If that leaves no O or no metal, the most changed one is added, which is that within 4 Å whose 1s level the defect moves most, up or down. In, Ga and Zn count as bonded to O within 2.65, 2.35 and 2.5 Å, and to H within 2.45, 2.2 and 2.25, and H to O within 1.3.", "film's_making": "The film is modelled by 7 cubic, periodic and stoichiometric cells of 162 atoms, with no surface and no hydrogen of their own. A learned potential cooled each from a melt, at 10 K/ps from 1,900 to 700 K, at no pressure. 3 more of this film's cells were dropped for beginning to crystallise. r²SCAN relaxed the cells to zero pressure, though a cube keeps a shear stress of about 1 GPa, and aged them: it put a vacancy (neutral, and +2) or a proton at each O, or a hydride beside each metal atom, relaxed, undid that and relaxed again, and kept any form that was over 0.04 eV lower with no O–O or metal–metal bond. A wider search can still find lower ones. A sputtered or ALD film isn't made so, and its structure may differ.", "known_errors": "Against PySCF's r²SCAN with all electrons in 11 small molecules, the gradients at In, Ga and Zn were on average 10 to 12% too small with the usual potentials, and 2 to 4% with semicore ones, which free the next s and p shells. With either they were about 4% too small at O, and 3% too large at H. In four cells of amorphous InGaZnO₄, semicore potentials raised In's by 10%, Ga's by 9% and Zn's by 4%. No value here is corrected for that. In five defects' cells with the usual potentials, a cutoff of 600 eV or four k-points moved an element's in r²SCAN by under 1% on average. No larger cell was tried, and no second code has repeated a film.", "lab_check": "Against seven measured couplings of Zn, Ga and O in crystalline oxides and hydroxides, r²SCAN's median miss was 20%, which misses our bar of 15%, LAK's 20% and HSE06's 18%. r²SCAN's were 20 to 26% too small at three Ga, 43% at the one Zn, and up to 17% too large at three O. With semicore potentials, which we tried afterwards, its median miss was 18%. We found none at In or H, or in a film.", "series": "Quadrupole couplings: oxygen vacancies in amorphous In–Ga–Zn oxide (In:Ga:Zn = 2:1:3)", "cell": {"name": "cell 2, site 161", "atoms_with_no_defect": "In24 Ga12 Zn36 O90", "side_Å": 12.63, "film's_density_g/cm³": 6.06}, "charge": "+2", "metals_about_the_vacant_site_in_the_perfect_film": "In2Zn2", "atoms_within_4_Å_of_the_defect_or_described_below,_by_their_numbers_in_this_cell,_xyz_in_Å": "the vacant site: 0.00 0.00 0.00; Zn 53: -0.40 0.24 -2.43; O 107: 1.06 -1.00 -2.02; Zn 39: -0.40 2.47 -0.08; In 22: -1.04 -0.95 2.09; O 145: 1.16 -0.94 2.20; O 150: -1.40 1.68 -1.64; O 93: -2.73 -0.55 0.53; In 18: 2.50 -1.57 0.49; O 72: 1.02 2.56 1.35; O 157: -0.94 -2.73 1.08; Zn 46: 2.04 0.96 2.14; In 2: -2.10 -2.25 -0.64; O 148: 3.09 0.46 0.55; O 143: -2.13 -0.90 -2.26; O 131: 1.45 2.63 -1.44; O 111: -1.25 0.79 3.15; In 5: -3.24 0.69 -1.21; O 149: -2.15 2.75 0.76; Ga 34: 0.57 -2.62 -2.77; O 147: -0.60 -3.49 -1.63; In 12: 3.40 1.89 -0.86", "nuclei": [{"nucleus": "¹⁷O of atom 145", "is": "the most changed O within 4 Å", "neighbours_(and_how_many_O_each_metal_has)": "Zn at 2.10 Å (5 O), In at 2.20 Å (5 O), In at 2.27 Å (5 O), In at 2.33 Å (6 O)", "from_the_defect_Å": 2.66, "in_the_perfect_film": "Zn at 2.02 Å (5 O), Ga at 2.07 Å (5 O), In at 2.15 Å (5 O), In at 2.25 Å (6 O)", "moved_from_there_Å": 0.81, "in_the_perfect_film_in_r²SCAN": {"C_Q_MHz": -1.88, "η": 0.18}, "C_Q_MHz": {"r²SCAN": 1.85, "LAK": 1.79, "HSE06": 1.97}, "η": {"r²SCAN": 0.87, "LAK": 0.74, "HSE06": 0.93}}, {"nucleus": "¹¹⁵In of atom 22", "is": "the most changed metal within 4 Å", "neighbours": "O at 2.04, 2.05, 2.20, 2.24 and 2.34 Å; nearest metal In at 3.21 Å", "from_the_defect_Å": 2.52, "in_the_perfect_film": "O at 2.08, 2.09, 2.13, 2.15 and 2.37 Å; nearest metal Ga at 3.07 Å", "moved_from_there_Å": 0.43, "in_the_perfect_film_in_r²SCAN": {"C_Q_MHz": -255, "η": 0.21}, "C_Q_MHz": {"r²SCAN": -394, "LAK": -391, "HSE06": -418}, "η": {"r²SCAN": 0.43, "LAK": 0.42, "HSE06": 0.44}}], "other_atoms_within_4_Å": {"columns": "the atom (and its neighbours), its distance from the defect in Å, C_Q in MHz in the perfect film in r²SCAN, the same here in r²SCAN, LAK and HSE06, and η here in r²SCAN", "rows": ["Zn 53 (4 O, was 5 O) 2.48 -25.3 27.4 27.7 27.5 0.73", "O 107 (Ga2Zn, was InGa2Zn) 2.49 2.44 3.28 3.08 3.41 0.54", "Zn 39 (5 O, was 6 O) 2.51 19.0 20.9 21.4 21.1 0.51", "O 150 (InZn3) 2.74 -2.95 -2.89 -2.85 -2.94 0.31", "O 93 (In3Zn) 2.83 2.38 -2.75 -2.65 -2.96 0.74", "In 18 (5 O) 2.99 212 316 311 333 0.63", "O 72 (InZn2, was In2Zn2) 3.07 2.67 3.83 3.55 4.04 0.48", "O 157 (In3Zn) 3.08 3.59 3.86 3.56 4.10 0.35", "Zn 46 (5 O) 3.11 14.3 14.7 15.0 14.8 0.33", "In 2 (5 O) 3.14 239 214 211 224 0.79", "O 148 (In2Zn) 3.17 -4.41 -5.25 -4.94 -5.58 0.43", "O 143 (In2Zn2) 3.24 -2.15 -2.23 -2.19 -2.33 0.26", "O 131 (In3Zn) 3.33 2.79 2.76 2.54 2.96 0.46", "O 111 (In2Ga) 3.48 3.36 5.29 4.87 5.59 0.24", "In 5 (5 O) 3.52 -113 -160 -158 -169 0.65", "O 149 (InGaZn) 3.57 5.21 4.78 4.49 4.99 0.51", "Ga 34 (4 O) 3.85 -8.4 -9.2 -9.1 -9.6 0.67", "O 147 (InGaZn2) 3.90 -2.57 -2.05 -1.96 -2.20 0.39", "In 12 (5 O) 3.98 279 259 256 274 0.47"]}, "run_times": ["r²SCAN ground state, with core levels and field gradients, in VASP, 2 runs (161 to 162 atoms): 415 to 1,687 s each on 16 vCPUs (Intel Xeon).", "LAK ground state, with core levels and field gradients, in VASP (161 atoms): 798 s on 16 vCPUs (Intel Xeon).", "HSE06 ground state, with core levels and field gradients, in VASP (161 atoms): 2,897 s on 16 vCPUs (Intel Xeon)."]}